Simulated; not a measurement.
{"property": "how strain changes a point defect's energies", "host": "fcc Rh", "formula": "Rh", "defect": "Ti on a site of Rh", "symbol": "Ti_Rh", "method": "Plane-wave PAW DFT, in a supercell of 108 sites with 6×6×6 k-points, Methfessel–Paxton smearing of 0.2 eV and the defect's own symmetry, at 0 K and without vibrations, dispersion or spin–orbit coupling. It started on that site and was rattled and relaxed, and no other site was searched. PBEsol relaxed the atoms to 0.005 eV/Å without strain, and to 0.01 at each strain of the series. r²SCAN and RPBE each moved the atoms again, without strain. Each method has its own lattice and elastic constants, and its cutoff's middle is 390 eV in PBEsol, 450 eV in r²SCAN and 390 eV in RPBE. Each relaxed cell was searched for lower electronic states of that symmetry. A strained one starts from the unstrained structure and magnetic order, so another form may come lower under strain. Dipoles come from the stress less the perfect supercell's, averaged over the defect's own symmetry.", "known_error": "On about 4×4×4 k-points the main method (PBEsol, or RPBE in Fe, Co and Ni) missed 63 measured volumes of solutes and vacancies in elemental metals by just over 25% of their mean size on average, with every clear sign right, which narrowly fails a mark that was set beforehand. It was worst in iron and for both vacancies that were checked, whose contractions came out about twice the measured ones. No compound was checked. The series' departures from straight lines depend on the k-mesh, and are unsure.", "definitions": "Strain and stress are positive in tension. The conventional cell's a lies along x and its b in the plane of x and y, and tensors are listed as xx, yy, zz, yz, xz and xy. The elastic dipole is minus the formation energy's slope in the strain, with the atoms' chemical potentials fixed. The relaxation volume is that energy's slope in the pressure, where 1 Å³ is 6.24 meV/GPa. It's the crystal's change of volume at a fixed number of sites. An atom's listed neighbours are only its nearest, and may leave out bonds that are over about a tenth longer. Under biaxial strain the crystal is a film on the named plane with a free face, and under uniaxial stress a bar along the named direction with free sides, both by linear elasticity.", "notes": [], "host_crystal": {"space_group": "Fm-3m", "a_b_c_Å": {"PBEsol": [3.78, 3.78, 3.78], "r²SCAN": [3.8, 3.8, 3.8], "RPBE": [3.853, 3.853, 3.853]}, "volume_per_atom_Å3": {"PBEsol": 13.5, "r²SCAN": 13.72, "RPBE": 14.3}, "bulk_modulus_GPa": {"PBEsol": 296, "r²SCAN": 282, "RPBE": 239}, "elastic_constants_in_PBEsol_GPa": {"C11": 473, "C12": 208, "C44": 214}}, "structure_in_PBEsol": {"point_group_within_0.04_Å": "m-3m", "in_words": "One Ti has 12 Rh at 2.66 Å, and lies on a site of Rh, which in the perfect crystal has 12 neighbours at a mean 2.67 Å.", "nearest_atoms_Å": ["Ti 0.00 0.00 0.00", "Rh 1.88 1.88 0.00", "Rh 1.88 0.00 1.88", "Rh 1.88 0.00 -1.88", "Rh -1.88 1.88 0.00", "Rh -1.88 -1.88 0.00", "Rh 0.00 -1.88 -1.88", "Rh -1.88 0.00 1.88", "Rh 0.00 1.88 1.88", "Rh 0.00 -1.88 1.88", "Rh 1.88 -1.88 0.00", "Rh -1.88 0.00 -1.88", "Rh 0.00 1.88 -1.88"]}, "Bader_charges_and_volumes_in_PBEsol": "Ti +1.43 e and 8.8 Å³", "elastic_dipole_eV": {"PBEsol": [1.9, 1.9, 1.9, 0.0, 0.0, 0.0], "r²SCAN": [2.0, 2.0, 2.0, 0.0, 0.0, 0.0], "RPBE": [1.7, 1.7, 1.7, 0.0, 0.0, 0.0]}, "relaxation_volume_Å3": {"PBEsol": 1.0, "r²SCAN": 1.1, "RPBE": 1.2}, "slopes_of_the_formation_energy": {"meV_per_%_of_biaxial_strain": {"(1 1 1)": {"PBEsol": -28, "r²SCAN": -29, "RPBE": -26}}, "meV_per_%_of_strain_under_uniaxial_stress": {"[1 0 0]": {"PBEsol": -7, "r²SCAN": -8, "RPBE": -7}}}, "agreement_of_the_methods": "Each of the defect's volumes and slopes has 3 methods. Of the 2 that aren't close to zero, they agree on every sign, and their range is a median 12% of the largest size.", "series_in_PBEsol": {"hydrostatic_pressure": {"volume_change_%": [-1.5, 0.0, 1.5], "pressure_GPa": [4.63, 0.0, -4.26], "defect": {"change_in_formation_energy_meV": [28, 0, -29], "mean_distance_from_Ti_to_its_12_nearest_Rh_Å": [2.649, 2.663, 2.677]}}, "biaxial_strain_on_(1 1 1)": {"strain_%": [-2.0, -1.0, 0.0, 1.0, 2.0], "stress_GPa": [-14.8, -6.96, 0.0, 6.14, 11.53], "volume_change_per_unit_strain": 1.47, "defect": {"change_in_formation_energy_meV": [47, 26, 0, -30, -64], "mean_distance_from_Ti_to_its_12_nearest_Rh_Å": [2.636, 2.65, 2.663, 2.676, 2.69]}}, "uniaxial_stress_along_[1 0 0]": {"strain_%": [-1.0, 0.0, 1.0], "stress_GPa": [-3.49, 0.0, 3.43], "volume_change_per_unit_strain": 0.39, "defect": {"change_in_formation_energy_meV": [5, 0, -9], "mean_distance_from_Ti_to_its_12_nearest_Rh_Å": [2.659, 2.663, 2.666]}}}, "run_times": ["PBEsol relaxation, in the DFT code (108 atoms): 29 s on 32 vCPUs (AMD EPYC).", "PBEsol relaxation and search for lower states of the perfect supercell, in the DFT code (108 atoms): 90 s on 32 vCPUs (AMD EPYC).", "PBEsol relaxation and search for lower states, in the DFT code (108 atoms): 312 s on 32 vCPUs (AMD EPYC).", "PBEsol relaxations and searches for lower states under strain of the perfect supercell, in the DFT code, 3 runs (108 atoms): 235 to 547 s each on 32 vCPUs (AMD EPYC).", "PBEsol relaxations and searches for lower states under strain, in the DFT code, 3 runs (108 atoms): 453 to 989 s each on 32 vCPUs (AMD EPYC).", "r²SCAN relaxation and search for lower states of the perfect supercell, in the DFT code (108 atoms): 166 s on 32 vCPUs (AMD EPYC).", "r²SCAN relaxation and search for lower states, in the DFT code (108 atoms): 522 s on 32 vCPUs (AMD EPYC).", "RPBE relaxation and search for lower states of the perfect supercell, in the DFT code (108 atoms): 82 s on 32 vCPUs (AMD EPYC).", "RPBE relaxation and search for lower states, in the DFT code (108 atoms): 268 s on 32 vCPUs (AMD EPYC)."]}